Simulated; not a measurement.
{"material": "amorphous Zr₄₂Te₅₈ oxide", "family": "optical oxide films and glasses", "design": {"base": "Te", "second": "Zr", "second_percent": 42, "third": null, "third_percent": 0, "fourth": null, "fourth_percent": 0}, "nominal_atomic_percent": {"O": 66.67, "Te": 19.33, "Zr": 14.0}, "method": "One cell of this glass, which learned potentials quenched from the melt and DFT then relaxed. One cell's values scatter about the glass's. Springs kept the hot anions from pairing. So fast a quench leaves more disorder than a real glass has, and the composition may really crystallise or unmix. VASP then calculated the cells in r²SCAN+rVV10 at one k-point, without spin. A cell counts as relaxed if no force is over 0.15 eV/Å. A learned potential proposes how the ions follow a strain or a field, and directions in which it slides are pinned. That can leave one cell's modulus a fifth too high. The moduli are Voigt's averages, an upper bound. Neighbours are counted within 1.32 times the cation's usual distance to its three nearest anions, and their means are over the cations. The mean bond length averages each kind of bond's median. The formation energy is from the elements' crystals and molecules, whose runs had their own cutoff and k-meshes, with no correction. The electrons' responses are plain r²SCAN's. The spectrum is of independent electrons on a finer mesh, with the empty bands raised by HSE06's shift. Tauc's line is fitted where α is 30,000 to 200,000 per cm, and no gap is given where it ends well below the cells' lowest transitions. The index is at 633 nm, from ε∞ in a finite field, with that spectrum's dispersion.", "check_against_measurements": {"summary": "Against measurements on dense films and bulk glasses of oxides and oxynitrides, this method's mean error, and its root-mean-square error in a change, were: density 1% low and 5% (45 cases); Young's modulus 18% low and 21% (29 cases); index 1% high and 3% (34 cases); dielectric constant κ 3% low and 37% (76 cases); Tauc gap 13% low and 23% (31 cases, and 1 with no value). Over amorphous materials of all sorts, they were 1% high and 2% for 50 bond lengths, and 1% high and 13% for 53 coordination numbers. No formation energy or thermal conductivity was compared.", "properties": {"density": {"bar": "met", "least_change_taken_as_resolved": "12%"}, "Young's modulus": {"bar": "missed, with an error in a change of 21% (23% among films), against a bar of 11% and 64% for predicting no change", "least_change_taken_as_resolved": "26%"}, "refractive index": {"bar": "missed, with an error in a change of 4.1% among films, against a bar of 3.5% and 19% for predicting no change", "least_change_taken_as_resolved": "7%"}, "dielectric constant κ": {"bar": "missed, with an error in a change of 37% (45% among films), against a bar of 15% and 90% for predicting no change", "least_change_taken_as_resolved": "57%"}, "Tauc gap": {"bar": "missed, with an error in a change of 23%, against a bar of 9% and 39% for predicting no change", "least_change_taken_as_resolved": "26%"}, "mean bond length": {"bar": "missed, with an error in a change of 2.7% among films, against a bar of 2% and 22% for predicting no change", "least_change_taken_as_resolved": "4%"}, "mean coordination number": {"bar": "missed, with an error in a change of 13% (15% among films), against a bar of 10% and 69% for predicting no change", "least_change_taken_as_resolved": "17%"}}}, "caution": "Some of these results are doubtful; see the notes after them.", "atoms_in_the_cell": {"O": 66, "Te": 19, "Zr": 14}, "density_g_per_cm3": 5.069, "youngs_modulus_gpa": 55.032, "mean_coordination": 4.758, "mean_bond_length_angstrom": 2.039, "formation_energy_ev_per_atom": -2.175, "static_dielectric_constant": 15.359, "refractive_index": 2.07, "tauc_gap_ev": 4.157, "bulk_modulus_gpa": 38.487, "shear_modulus_gpa": 21.809, "electronic_dielectric_constant": 4.085, "hse06_gap_between_levels_at_gamma_ev": 4.17, "failures": [], "structure_from_the_learned_potential": {"cubic_cell_side_angstrom": 11.601, "positions_angstrom": {"O": [[6.489, 5.077, 3.66], [5.844, 8.901, 3.65], [9.568, 5.951, 3.009], [9.0, 8.696, 2.983], [4.842, 4.974, 10.03], [10.419, 5.504, 9.475], [0.081, 5.599, 7.094], [11.535, 3.243, 10.461], [6.366, 0.363, 5.892], [0.536, 5.802, 0.242], [0.171, 9.03, 0.011], [2.414, 4.449, 2.252], [9.983, 7.467, 5.778], [3.358, 7.197, 10.601], [8.783, 3.282, 2.724], [11.593, 7.471, 3.415], [8.593, 1.125, 4.5], [4.688, 3.054, 3.132], [10.349, 9.599, 7.911], [6.837, 4.451, 6.543], [1.563, 5.514, 4.971], [3.882, 3.715, 7.557], [2.151, 1.01, 5.278], [1.03, 3.159, 6.67], [10.54, 1.131, 2.79], [3.139, 6.82, 7.25], [6.394, 3.802, 0.98], [2.807, 9.403, 8.34], [2.746, 10.928, 11.3], [7.663, 9.192, 0.115], [8.976, 11.591, 7.159], [11.006, 1.767, 8.08], [3.903, 0.206, 7.451], [7.738, 10.953, 9.768], [2.279, 8.043, 1.437], [7.512, 6.835, 1.499], [7.583, 10.833, 2.122], [2.551, 1.678, 9.381], [1.766, 4.517, 8.817], [9.319, 3.707, 7.823], [8.815, 4.723, 0.154], [0.727, 10.939, 9.855], [0.918, 7.445, 9.315], [5.001, 8.552, 1.203], [10.616, 10.373, 4.751], [7.631, 5.963, 9.416], [3.318, 10.498, 2.332], [3.258, 1.567, 1.381], [9.473, 4.749, 5.356], [4.832, 11.32, 9.902], [5.921, 8.661, 9.226], [4.932, 8.65, 6.577], [6.73, 1.335, 8.339], [11.591, 4.19, 3.519], [3.925, 4.743, 5.079], [0.773, 8.16, 6.671], [0.993, 11.509, 7.487], [8.047, 10.178, 4.816], [7.388, 1.349, 0.123], [2.518, 3.828, 11.414], [10.064, 10.567, 1.357], [7.433, 8.672, 6.774], [4.422, 5.638, 1.093], [4.885, 2.498, 10.997], [10.119, 11.468, 10.678], [4.293, 10.838, 4.921]], "Te": [[3.668, 8.604, 2.556], [11.214, 7.336, 7.987], [0.719, 3.917, 0.435], [4.074, 11.574, 0.852], [6.221, 10.973, 8.701], [4.05, 0.896, 5.743], [9.915, 2.47, 3.955], [2.702, 8.59, 6.686], [8.493, 5.175, 6.969], [5.034, 6.51, 11.128], [6.123, 7.618, 7.73], [5.547, 3.822, 4.701], [9.035, 6.209, 10.597], [0.508, 1.32, 6.311], [0.092, 10.904, 0.181], [7.792, 1.402, 6.654], [10.225, 7.53, 2.138], [1.853, 3.9, 3.939], [6.769, 2.899, 10.906]], "Zr": [[7.042, 8.75, 1.935], [11.355, 3.828, 8.511], [8.296, 11.037, 0.161], [9.497, 9.415, 6.036], [3.419, 3.426, 9.467], [1.511, 7.483, 11.245], [2.717, 11.339, 9.18], [2.49, 4.954, 6.913], [4.174, 3.579, 1.269], [7.832, 4.969, 2.106], [9.331, 11.004, 3.327], [11.019, 5.994, 4.807], [10.682, 11.393, 8.672], [6.13, 9.879, 5.302]]}}, "structure_relaxed_by_dft": {"cubic_cell_side_angstrom": 11.594, "positions_angstrom": {"O": [[6.467, 5.089, 3.654], [5.803, 8.891, 3.672], [9.586, 5.957, 2.995], [9.005, 8.698, 2.995], [4.841, 5.006, 9.948], [10.399, 5.442, 9.479], [0.058, 5.597, 7.077], [11.565, 3.194, 10.433], [6.379, 0.387, 5.916], [0.546, 5.765, 0.214], [0.174, 9.049, 0.011], [2.396, 4.428, 2.24], [9.999, 7.492, 5.797], [3.345, 7.177, 10.57], [8.769, 3.287, 2.754], [11.572, 7.5, 3.433], [8.569, 1.151, 4.525], [4.674, 3.072, 3.126], [10.391, 9.566, 7.914], [6.844, 4.429, 6.511], [1.555, 5.494, 4.952], [3.854, 3.683, 7.509], [2.163, 0.993, 5.315], [1.019, 3.124, 6.682], [10.531, 1.164, 2.851], [3.154, 6.836, 7.234], [6.411, 3.776, 0.971], [2.778, 9.38, 8.383], [2.772, 10.919, 11.295], [7.638, 9.189, 0.137], [8.951, 11.533, 7.149], [10.955, 1.742, 8.055], [3.919, 0.14, 7.438], [7.763, 10.923, 9.758], [2.279, 8.046, 1.421], [7.56, 6.849, 1.529], [7.573, 10.834, 2.133], [2.56, 1.683, 9.324], [1.767, 4.537, 8.79], [9.322, 3.71, 7.76], [8.808, 4.738, 0.158], [0.735, 10.985, 9.887], [0.867, 7.448, 9.318], [4.987, 8.55, 1.233], [10.584, 10.376, 4.778], [7.63, 5.925, 9.401], [3.298, 10.483, 2.306], [3.308, 1.534, 1.354], [9.429, 4.802, 5.321], [4.86, 11.321, 9.909], [5.932, 8.587, 9.231], [4.919, 8.698, 6.609], [6.754, 1.32, 8.353], [11.585, 4.152, 3.524], [3.936, 4.773, 5.061], [0.792, 8.118, 6.686], [0.98, 11.496, 7.501], [8.017, 10.183, 4.8], [7.326, 1.319, 0.12], [2.508, 3.791, 11.399], [10.061, 10.578, 1.373], [7.416, 8.674, 6.776], [4.428, 5.595, 1.017], [4.894, 2.535, 10.95], [10.129, 11.436, 10.693], [4.312, 10.902, 4.881]], "Te": [[3.64, 8.603, 2.56], [11.18, 7.345, 7.974], [0.716, 3.887, 0.416], [4.105, 11.528, 0.856], [6.241, 10.991, 8.704], [4.051, 0.922, 5.775], [9.894, 2.507, 3.998], [2.698, 8.607, 6.714], [8.48, 5.178, 6.946], [5.025, 6.508, 11.07], [6.101, 7.607, 7.702], [5.532, 3.83, 4.687], [9.037, 6.192, 10.566], [0.506, 1.293, 6.301], [0.105, 10.913, 0.207], [7.822, 1.39, 6.644], [10.218, 7.538, 2.142], [1.849, 3.888, 3.926], [6.779, 2.885, 10.897]], "Zr": [[7.03, 8.751, 1.967], [11.342, 3.805, 8.49], [8.29, 11.025, 0.169], [9.452, 9.425, 6.062], [3.421, 3.439, 9.437], [1.504, 7.471, 11.225], [2.73, 11.332, 9.19], [2.484, 4.967, 6.89], [4.172, 3.562, 1.258], [7.827, 4.972, 2.109], [9.328, 11.021, 3.342], [11.012, 6.017, 4.808], [10.672, 11.379, 8.689], [6.11, 9.904, 5.299]]}}, "notes_on_the_results": {"known_limit": "In the comparison with measurements, five of nine films with much La or Zr had a calculated κ of 1.6 to 1.8 times the measured one, though two of LaLuO₃ had a third too little. So a rise in κ that comes from adding either may not be real. "}, "run_times": ["melt and quench on the learned potential PET-MAD-S 1.6 (with VASP's single points, to correct its pressure), 6 runs (99 to 102 atoms): 6,787 to 9,866 s each on 4 vCPUs (AMD EPYC, Intel Xeon).", "r²SCAN+rVV10 relaxation in VASP, 6 runs (99 to 102 atoms): 490 to 2,222 s each on 16 vCPUs (AMD EPYC, Intel Xeon).", "r²SCAN response to a field in VASP, 4 runs (99 to 102 atoms): 1,245 to 2,551 s each on 16 vCPUs (AMD EPYC, Intel Xeon).", "r²SCAN+rVV10 force constants in VASP, 4 runs (99 to 102 atoms): 446 to 695 s each on 16 vCPUs (AMD EPYC, Intel Xeon).", "r²SCAN+rVV10 elastic constants in VASP, 6 runs (99 to 102 atoms): 725 to 1,595 s each on 16 vCPUs (AMD EPYC, Intel Xeon).", "HSE06 levels in VASP, 4 runs (99 to 102 atoms): 213 to 285 s each on 16 vCPUs (AMD EPYC, Intel Xeon).", "r²SCAN optical spectrum in VASP, 4 runs (99 to 102 atoms): 715 to 1,093 s each on 16 vCPUs (AMD EPYC)."]}